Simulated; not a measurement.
{"formula": "Ce3Pu2TaN6", "space_group": "C2/m", "property": "magnetic ground state among collinear orders", "method": {"name": "r²SCAN", "program": "dft", "known_error": "On compounds of Ce, Yb and the actinides in our tests, it told rightly whether a magnet has a net moment or is an antiferromagnet in 29 of 41, and gave moments to 30 of 43 that have no magnetic order."}, "notes": ["The moments are spins alone, and a site's is that within a sphere whose radius is about 0.4 of its atom's shortest bond.", "A label such as Ce1 counts that element's sites, in the structure's order.", "The values with spin–orbit coupling rest on a further run, with no atom moved and the spins started along c. All the others leave it out. A small change in an actinide's spin doesn't show that the coupling matters little.", "r²SCAN leaves the 4f electron of trivalent Ce at the Fermi level, which can make an insulator a metal. A partly filled 4f shell has several states in r²SCAN, and a calculation can end in one that is up to 0.1 eV per atom above the lowest.", "A partly filled 5f shell has several states in r²SCAN, and a calculation can end in one that is up to 0.1 eV per atom above the lowest, with another gap and another ranking of the magnetic orders. In our tests, r²SCAN's volumes for metals with moments on plutonium ran from 6% too small to 10% too large.", "The moments on plutonium are the spins alone, without the orbital moment, which opposes the spin and is usually as large or larger. The real moments on plutonium, and their order, may be quite different, and in many such metals they vanish. With five 5f electrons plutonium's real moment is about 1 μB at most, and with six it is zero, so a larger spin here doesn't mean a larger real moment.", "The fillings of the 5f orbitals in these states weren't compared, so some of the difference between them may not be a coupling of the spins.", "DFT can miss strong correlation in the 5f bands of plutonium, so the real states at the Fermi level may be quite different.", "r²SCAN can give a metal moments that are too large, or that the real one lacks, and can choose the wrong order."], "caution": "Some of these results are doubtful; see the notes after them.", "structure": {"cell": {"a": 5.97, "b": 10.311, "c": 6.004, "beta": 109.51}, "sites": [["Ce", "2a", 0, 0, 0], ["Ce", "4g", 0, 0.3322, 0], ["Pu", "4h", 0, 0.167, 0.5], ["Ta", "2d", 0, 0.5, 0.5], ["N", "4i", 0.2717, 0, 0.7283], ["N", "8j", 0.2245, 0.3489, 0.7204]], "relaxed_in": "r²SCAN", "starting_structure": "a calculated one from the Alexandria database"}, "values": {"magnetic_order": "ferrimagnetic", "kind_of_order_is_decided_in_this_method": true, "net_moment_μB_per_formula_unit": 0.28, "magnetisation_T": 0.019, "site_moments_μB": {"Ce1": -0.26, "Ce2": 0.23, "Pu": [4.12, -4.12], "N2": [0.08, -0.08]}, "spin_polarisation_at_fermi_level_percent": -2, "with_spin_orbit": {"sizes_of_spin_moments_μB": {"Ce": 0.06, "Pu": 3.88}, "net_spin_moment_μB_per_formula_unit": 0.12}, "without_it_on_the_same_k_points": {"sizes_of_spin_moments_μB": {"Ce": 0.24, "Pu": 4.12}, "net_spin_moment_μB_per_formula_unit": 0.27}, "list_of_orders": [{"order": "spins opposed in all of the Pu–Pu pairs at 3.41 Å, none at 3.43 Å and all at 6.03 Å (no moment on Ce)", "energy_meV_per_magnetic_atom": -62}, {"order": "spins opposed in none of the Pu–Pu pairs at 3.41 Å, half at 3.43 Å and 3/4 at 6.03 Å (0.4 μB on only 2/3 of the Ce)", "energy_meV_per_magnetic_atom": -49}, {"order": "spins opposed in all of the Pu–Pu pairs at 3.41 Å, none at 3.43 Å and none at 6.03 Å (0.5 μB on only 2/3 of the Ce)", "energy_meV_per_magnetic_atom": -42}, {"order": "parallel spins (0.1 μB on Ce)", "energy_meV_per_magnetic_atom": 0}]}, "ground_state": {"method": "r²SCAN", "program": "dft", "energy_above_hull_meV_per_atom": 27}, "notes_on_the_results": {"notes": ["By their coarse meshes of k-points, the list's energies can be several meV off.", "The polarisation is averaged over about 0.1 eV, and is negative since it favours the minority spin.", "Spins are opposed in 1/3 of the Pu–Pu pairs at 3.44 Å.", "This is the lowest state found from 12 collinear starts. The list's distances and energies, per Pu, are from rougher runs with fewer k-points, on the structure relaxed from parallel spins. The order that ends lowest has all of Pu–Pu at 3.41 Å, none at 3.43 Å, all at 6.03 Å and all of Ce1–Ce2 at 3.41 Å opposed. With the two compared states relaxed and with the full k-points, this state lies 77 meV per Pu below parallel spins. The list leaves out further states, from −40 up."]}}